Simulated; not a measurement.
{"formula": "La6Mg2CoN", "space_group": "I4/m", "property": "relaxed structure and formation energy", "method": {"name": "r²SCAN", "program": "dft", "known_error": "On alloys and other crystals with few anions or none in our tests, it missed measured formation enthalpies by 0.05 eV per atom and volumes by 1.5% on average. Its competing phases and elements may have used any of our builds. Put on one zero, their energies agreed within 0.13 meV per atom in nine of ten, but about one magnetic run in fifty ended in another state."}, "notes": ["A learned potential took the relaxation's first steps, and DFT finished it. No distortion of lower symmetry was looked for, except any that an order of spins or orbitals brings, so the crystal may be unstable against one.", "The hull is built from a list of measured and predicted phases of these elements, in the same method. Most of those were relaxed by a learned potential and then loosely by DFT, which in a few left the potential's cell as it was.", "In our tests the cohesive energies of 22 transition metals missed by 0.4 eV per atom on average, and a compound carries its elements' errors in proportion.", "The states at the Fermi level are averaged over about 0.1 eV.", "A label such as La1 counts that element's sites, in the structure's order.", "Our list of phases has no other structure of this formula, so none was compared."], "values": {"formation_energy_eV_per_atom": -0.299, "energy_above_hull_meV_per_atom": 99, "cohesive_energy_eV_per_atom": 3.95, "band_gap_eV": 0.0, "states_at_fermi_level_per_eV_per_atom": 1.08, "unenhanced_sommerfeld_coefficient_mJ_per_K2_per_mol_of_atoms": 2.55, "density_g_per_cm3": 5.26, "volume_Å3_per_atom": 30.13, "magnetic_order": "none", "dimensions_of_bonding": 3, "is_polar": false, "nearest_neighbours_Å": {"La–N": 2.54, "La–Co": 2.64, "La–Mg": 3.52}, "neighbours": {"La1": "1 Co at 2.64 Å, 1 N at 2.68 Å (Co–La–N 180°), 8 La (4 at 3.69 and 4 at 3.87 Å) and 4 Mg at 3.76 Å", "La2": "1 N at 2.54 Å, 1 Co at 2.83 Å (N–La–Co 165°), 4 Mg (2 at 3.52 and 2 at 4.03 Å) and 8 La at 3.59 to 4.00 Å", "Mg": "12 La (4 at 3.52, 4 at 3.76 and 4 at 4.03 Å)", "Co": "6 La (2 at 2.64 and 4 at 2.83 Å) [octahedron]", "N": "6 La (4 at 2.54 and 2 at 2.68 Å) [NLa₆ octahedron]"}, "lowest_mixture_of_other_formulas": [{"formula": "La3MgN", "space_group": "Pm-3m", "share_of_atoms": 0.5, "formation_energy_eV_per_atom": -0.711, "structure_is_from": "Alexandria"}, {"formula": "LaMg", "space_group": "Pm-3m", "share_of_atoms": 0.2, "formation_energy_eV_per_atom": -0.125, "structure_is_from": "the Materials Project"}, {"formula": "La4Co", "space_group": "I4_1/amd", "share_of_atoms": 0.167, "formation_energy_eV_per_atom": -0.05, "structure_is_from": "Alexandria"}, {"formula": "LaCo", "space_group": "P6_3/mmc", "share_of_atoms": 0.133, "formation_energy_eV_per_atom": -0.07, "structure_is_from": "our own calculations"}], "energy_above_that_mixture_meV_per_atom": 99}, "structure": {"cell": {"a": 7.524, "c": 10.646}, "sites": [["La", "4e", 0, 0, 0.2482], ["La", "8h", 0.2301, 0.2975, 0], ["Mg", "4d", 0, 0.5, 0.25], ["Co", "2a", 0, 0, 0], ["N", "2b", 0, 0, 0.5]], "relaxed_in": "r²SCAN", "before_relaxation": {"source": "a calculated one from the Alexandria database", "space_group": "I4/m", "cell": {"a": 7.477, "c": 10.741}, "sites": [["La", "4e", 0, 0, 0.2562], ["La", "8h", 0.2263, 0.296, 0], ["Mg", "4d", 0, 0.5, 0.25], ["Co", "2a", 0, 0, 0], ["N", "2b", 0, 0, 0.5]]}}, "notes_on_the_results": {"notes": ["The formation energy is relative to double hcp La, hcp Mg, ferromagnetic fcc Co (lower in r²SCAN than its usual form) and N₂ molecules.", "Weak moments appear on a coarse mesh of k-points, but not on the finest."]}, "run_times": {"relaxation_and_ground_state": ["The learned potential PET-OMat, first guess at the structure, which DFT may not use (10 atoms): 9 s on 4 vCPUs (AMD EPYC).", "r²SCAN single point, 6 runs (10 atoms): from 12 s (5×5×5 k-mesh, light settings) to 33 s (128 k-points, spin-polarised, light settings) on 4 vCPUs (AMD EPYC), summing to 2.4 min.", "r²SCAN single point, 5 runs (spin-polarised): from 21 s (20 atoms, 64 k-points, light settings) to 42 s (10 atoms, 300 k-points) on 16 vCPUs (AMD EPYC), summing to 2.9 min.", "r²SCAN relaxation (10 atoms, 5×5×5 k-mesh, spin-polarised, 9 steps): 61 s on 16 vCPUs (AMD EPYC).", "r²SCAN single point with band energies (10 atoms, 144 k-points, bands at 128 k-points): 18 s on 16 vCPUs (AMD EPYC).", "Together these used 78 vCPU-minutes."]}}